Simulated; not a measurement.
{"formula": "GaAl(BO3)2", "space_group": "R-3", "property": "Seebeck coefficient against doping and temperature", "of": {"carriers": "electrons"}, "method": {"name": "Boltzmann equation at a constant relaxation time, on r²SCAN's bands with spin–orbit coupling", "program": "The DFT code and BoltzTraP2 26.3.1", "known_error": "In our only tests with gaps over 1 eV in r²SCAN, on three oxides and TiCoSb, whose gaps reach 2.2 eV, it fell short of all 14 measured coefficients, typically by a third."}, "notes": ["BoltzTraP2 interpolated the bands from 190 k-points that symmetry leaves distinct, and misses further points near the edges by about 1 meV.", "Each mass is that of one parabolic band with as many electrons and the same conductivity or Seebeck coefficient.", "The values without an axis are for grains of all orientations side by side.", "While one sign of carrier conducts, the coefficient depends on how the relaxation time changes with energy, and not on its length. The second set of values has scattering in proportion to the density of states, which in doped crystals missed measurements by more, nearly always falling short, and sometimes had the wrong sign.", "The highest power factor is sought among the dopings of 10¹⁷ to 10²¹ per cm³ that give the coefficient the carriers' own sign, and leave the Fermi level within 0.5 eV of the gap.", "Doping only moves the Fermi level in the static crystal's bands, which is crude at 10²¹ per cm³. Phonon drag and polarons are left out, and whether the crystal can be so doped or so heated isn't calculated.", "The remaining notes are on the crystal's structure and ground state.", "The gap in r²SCAN is typically 20 to 30% too narrow, by our tests."], "values": {"net_doping_per_cm3": [1e+18, 1e+19, 1e+20, 1e+21], "seebeck_coefficient_microvolt_per_K": {"300 K": [-524, -328, -147, -36], "600 K": [-612, -414, -222, -69], "900 K": [-661, -463, -268, -96]}, "seebeck_coefficient_with_scattering_by_density_of_states_microvolt_per_K": {"300 K": [-472, -278, -111, -18], "600 K": [-565, -367, -179, -43], "900 K": [-615, -417, -224, -65]}, "seebeck_coefficient_by_axis_microvolt_per_K": {"a": {"300 K": [-524, -328, -146, -37], "600 K": [-612, -414, -222, -70], "900 K": [-662, -464, -269, -98]}, "c": {"300 K": [-534, -339, -161, -10], "600 K": [-618, -420, -225, -29], "900 K": [-649, -451, -253, -50]}}, "conductivity_over_relaxation_time_1e18_per_ohm_m_s": {"300 K": [0.033, 0.33, 3.2, 28], "600 K": [0.031, 0.31, 3.1, 27], "900 K": [0.03, 0.3, 2.9, 26]}, "conductivity_over_relaxation_time_by_axis_1e18_per_ohm_m_s": {"a": {"300 K": [0.048, 0.47, 4.6, 39], "600 K": [0.045, 0.45, 4.4, 38], "900 K": [0.042, 0.42, 4.2, 37]}, "c": {"300 K": [0.0044, 0.044, 0.45, 3.9], "600 K": [0.0045, 0.045, 0.46, 3.4], "900 K": [0.0042, 0.042, 0.42, 3.0]}}, "fermi_level_above_the_conduction_band_bottom_eV": {"300 K": [-0.09, -0.03, 0.05, 0.27], "600 K": [-0.24, -0.12, 0.01, 0.26], "900 K": [-0.41, -0.23, -0.04, 0.25]}, "conductivity_mass_in_electron_masses": {"300 K": [0.85, 0.85, 0.87, 1.0], "600 K": [0.9, 0.9, 0.91, 1.1], "900 K": [0.95, 0.95, 0.96, 1.1]}, "seebeck_mass_in_electron_masses": {"300 K": [1.3, 1.3, 1.3, 1.2], "600 K": [1.3, 1.3, 1.2, 1.2], "900 K": [1.2, 1.2, 1.2, 1.1]}, "highest_power_factor_over_relaxation_time_1e10_W_per_m_K2_s": {"300 K": 7.0, "600 K": 18, "900 K": 28}, "doping_at_that_power_factor_per_cm3": {"300 K": 1e+20, "600 K": 3e+20, "900 K": 4e+20}, "seebeck_coefficient_at_that_power_factor_microvolt_per_K": {"300 K": -139, "600 K": -147, "900 K": -156}, "gap_of_these_bands_eV": 5.85}, "structure": {"cell": {"a": 4.519, "c": 13.97}, "sites": [["Ga", "3a", 0, 0, 0], ["Al", "3b", 0, 0, 0.5], ["B", "6c", 0, 0, 0.2482], ["O", "18f", 0.0094, 0.3092, 0.2482]], "relaxed_in": "r²SCAN", "starting_structure": "a calculated one from the Alexandria database"}, "ground_state": {"method": "r²SCAN", "program": "dft", "energy_above_hull_meV_per_atom": 0, "magnetic_order": "none"}, "notes_on_the_results": {"notes": ["The bands have a gap of 5.85 eV, against a gap of 5.86 eV without spin–orbit coupling.", "Within 0.3 eV of their bottom, the conduction bands have minima at Γ (one valley)."]}, "run_times": {"this_property": ["r²SCAN+SOC single point with band energies, 3 runs (10 atoms, 100 k-points): from 5 s (bands at 25 k-points) to 14 s (bands at 115 k-points) on 16 vCPUs (AMD EPYC), summing to 28 s.", "BoltzTraP2, band interpolation and Boltzmann transport (10 atoms, 6 bands, 190 irreducible k-points): 8 s on 4 vCPUs (AMD EPYC).", "BoltzTraP2, band interpolation and search for valleys (10 atoms, 6 bands, 190 irreducible k-points): 3 s on 4 vCPUs (AMD EPYC).", "Together these used 8.2 vCPU-minutes."]}}